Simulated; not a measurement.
{"formula": "Sc2InS4", "space_group": "Fd-3m", "property": "orbital make-up of the electronic states", "method": {"name": "r²SCAN, with Löwdin's projections of the states", "program": "our DFT code", "known_error": "In our tests on 61 crystals, our DFT code and VASP agreed within 0.05 eV on a centre and 1 point on a share nine times in ten, but another choice of orbitals often changes a share by 10 to 60% of itself, and typically moves a centre by 0.1 eV, or by 0.3 for an early metal's d and 0.7 for a metal's p."}, "notes": ["Our DFT code projects the states on free atoms' orbitals, made orthogonal by Löwdin's method, and our own script averages over energy, so counts and shares are approximate.", "A shell's centre is the mean energy of the middle 80% of its filled states, over all its element's atoms, and its marks are the means around their 10% and 90% points. Its count includes its share of the bonds, so a formally empty shell has one too.", "Energies are from the Fermi level, and states are counted down to −17 eV. A shell may have gaps between its marks, so its centre is a mean and needn't be a level. Weight in a distant band can pull a mark far out, and the centre too.", "Densities of states are of both spins, and are converged to about 5%, except beside narrow peaks and in dips. Those at the Fermi level are averaged over about 0.1 eV, so beside a steep edge they take in its tail.", "The rest of the states lies in shells that aren't named, such as most elements' outer s, or in no orbital, as between the atoms. Most metals' empty p shells aren't projected on, so their neighbours' counts and shares take in part of that weight.", "The d shell of Sc is wide enough to take in part of the neighbours' states, so its weight in the filled states and at the Fermi level can be too high.", "These states are calculated without spin–orbit coupling, which would split In 5p."], "structure": {"origin_choice": 2, "cell": {"a": 10.817}, "sites": [["Sc", "16c", 0, 0, 0], ["In", "8b", 0.375, 0.375, 0.375], ["S", "32e", 0.2396, 0.2396, 0.2396]], "relaxed_in": "r²SCAN", "starting_structure": "a calculated one from the Alexandria database"}, "values": {"filled_shells": {"Sc 3d": {"electrons_per_atom": 1.6, "centre_eV": null, "lower_mark_eV": null, "upper_mark_eV": -0.9}, "In 5s": {"electrons_per_atom": 1.2, "centre_eV": -6.7, "lower_mark_eV": -13.6, "upper_mark_eV": -0.3}, "In 5p": {"electrons_per_atom": 1.4, "centre_eV": null, "lower_mark_eV": null, "upper_mark_eV": -3.7}, "S 3p": {"electrons_per_atom": 4.8, "centre_eV": -4.48, "lower_mark_eV": -6.3, "upper_mark_eV": -3.2}}, "states_at_the_fermi_level_per_eV_per_atom": 0.43, "mean_states_per_eV_per_atom_in_ranges_from_the_fermi_level": {"−1.5 to 0 eV": 0.095, "−0.3 to 0 eV": 0.25, "0 to 0.3 eV": 0.63, "0 to 1.5 eV": 0.74}, "shares_at_the_fermi_level_percent": {"Sc 3d": 50, "In 5s": 23, "S 3p": 13, "In 5p": 4, "the rest": 10}, "states_at_the_fermi_level_per_eV_per_atom_of_its_element": {"Sc 3d": 0.75, "In 5s": 0.67, "In 5p": 0.12, "S 3p": 0.097}}, "ground_state": {"method": "r²SCAN", "program": "our DFT code", "energy_above_hull_meV_per_atom": 59, "magnetic_order": "none"}, "notes_on_the_results": {"notes": ["Part of Sc 3d lies far down, among the s bands, which pull its lower mark down to −10.8 eV, and can pull its centre too, which comes out at −4.44 eV, so neither is given as a value.", "Part of In 5p lies far down, among the s bands, which pull its lower mark down to −14.3 eV, and can pull its centre too, which comes out at −7.65 eV, so neither is given as a value.", "Within 1.5 eV of the Fermi level the density of states, per eV and atom and averaged over about 0.1 eV, is highest (1.00) at the upper end of that range. Within 1.5 eV of the Fermi level it is lowest (0.012) at the lower end of that range."]}, "run_times": {"this_property": ["Our DFT code, r²SCAN single point with density of states (14 atoms, 6×6×6 k-mesh, 11×11×11 k-mesh for the density of states): 11 s on 16 vCPUs (AMD EPYC)."]}}